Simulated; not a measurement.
{"formula": "Sr3Zn6Sn5", "space_group": "Pmmn", "property": "orbital make-up of the electronic states", "method": {"name": "r²SCAN, with Löwdin's projections of the states", "program": "our DFT code", "known_error": "In our tests on 61 crystals, our DFT code and VASP agreed within 0.05 eV on a centre and 1 point on a share nine times in ten, but another choice of orbitals often changes a share by 10 to 60% of itself, and typically moves a centre by 0.1 eV, or by 0.3 for an early metal's d and 0.7 for a metal's p."}, "notes": ["Our DFT code projects the states on free atoms' orbitals, made orthogonal by Löwdin's method, and our own script averages over energy, so counts and shares are approximate.", "A shell's centre is the mean energy of the middle 80% of its filled states, over all its element's atoms, and its marks are the means around their 10% and 90% points. Its count includes its share of the bonds, so a formally empty shell has one too.", "In our tests against measurement (in arXiv:1505.05245 and arXiv:2007.11150), r²SCAN put the d states of Zn and Cd 1.6 to 3.2 eV too high.", "Energies are from the Fermi level, and states are counted down to −17 eV. A shell may have gaps between its marks, so its centre is a mean and needn't be a level. Weight in a distant band can pull a mark far out, and the centre too.", "Densities of states are of both spins, and are converged to about 5%, except beside narrow peaks and in dips. Those at the Fermi level are averaged over about 0.1 eV, so beside a steep edge they take in its tail.", "The rest of the states lies in shells that aren't named, such as most elements' outer s, or in no orbital, as between the atoms. Most metals' empty p shells aren't projected on, so their neighbours' counts and shares take in part of that weight.", "The empty d shell of Sr is projected on for the shares, and not for the counts.", "The d shell of Sr is wide enough to take in part of the neighbours' states, so its weight at the Fermi level can be too high.", "These states are calculated without spin–orbit coupling, which would split Sn 5p."], "caution": "The crystal's structure or ground state is in some doubt; see the notes after the results.", "structure": {"origin_choice": 2, "cell": {"a": 4.456, "b": 13.315, "c": 11.489}, "sites": [["Sr", "2a", 0.25, 0.25, 0.2427], ["Sr", "4e", 0.25, 0.5856, 0.2536], ["Zn", "2b", 0.25, 0.75, -0.0028], ["Zn", "2b", 0.25, 0.75, 0.5142], ["Zn", "4e", 0.25, 0.0873, 1.0013], ["Zn", "4e", 0.25, 0.5796, 0.6272], ["Sn", "2a", 0.25, 0.25, 0.8593], ["Sn", "4e", 0.25, 0.1098, 0.513], ["Sn", "4e", 0.25, 0.58, 0.8612]], "relaxed_in": "r²SCAN", "starting_structure": "a calculated one from the Alexandria database"}, "values": {"filled_shells": {"Zn 3d": {"electrons_per_atom": 10.0, "centre_eV": -7.66, "lower_mark_eV": -8.0, "upper_mark_eV": -7.4}, "Sn 5s": {"electrons_per_atom": 1.7, "centre_eV": -7.42, "lower_mark_eV": -9.4, "upper_mark_eV": -3.3}, "Sn 5p": {"electrons_per_atom": 3.8, "centre_eV": -2.44, "lower_mark_eV": -5.7, "upper_mark_eV": -0.6}}, "states_at_the_fermi_level_per_eV_per_atom": 0.35, "mean_states_per_eV_per_atom_in_ranges_from_the_fermi_level": {"−1.5 to 0 eV": 0.41, "−0.3 to 0 eV": 0.32, "0 to 0.3 eV": 0.32, "0 to 1.5 eV": 0.27}, "shares_at_the_fermi_level_percent": {"Sn 5p": 47, "Sr 4d": 24, "Sn 5s": 3, "Zn 3d": 1, "the rest": 24}, "states_at_the_fermi_level_per_eV_per_atom_of_its_element": {"Sr 4d": 0.39, "Zn 3d": 0.011, "Sn 5s": 0.028, "Sn 5p": 0.46}}, "ground_state": {"method": "r²SCAN", "program": "our DFT code", "energy_above_hull_meV_per_atom": 54, "magnetic_order": "none"}, "notes_on_the_results": {"notes": ["Within 1.5 eV of the Fermi level the density of states, per eV and atom and averaged over about 0.1 eV, is highest (0.54) at −1.45 eV. Within 1.5 eV of the Fermi level it is lowest (0.18) at +1.00 eV.", "The remaining notes are on the crystal's structure and ground state.", "The crystal's relaxation moved far from the starting structure."]}, "run_times": {"this_property": ["Our DFT code, r²SCAN single point with density of states, 2 runs (28 atoms, 72 k-points, 450-point k-mesh for the density of states): 3.0 min each on 16 vCPUs (Intel Xeon).", "Of these, the runs added for the analysis of the shells (methods run: r²SCAN) used 49 vCPU-minutes.", "Of these, the runs added for the analysis of the Fermi level (methods run: r²SCAN) used 48 vCPU-minutes.", "A calculation may also rest on runs that weren't added for it."]}}